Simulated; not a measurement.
{"formula": "B6P", "space_group": "R-3m", "property": "relaxed structure and ground state", "method": {"name": "PBE", "program": "VASP 6.6.1", "in_general": "The crystal is relaxed with density functional theory in VASP, a plane-wave PAW code, using PBE, a GGA functional, with spin. DFT starts from a learned potential's guess (PET-MAD or PET-OMat) where that lies near the starting structure, and from the starting structure too where the guess goes far. A few collinear magnetic orders are tried wherever a moment survives, and the relaxation keeps the starting symmetry unless such an order lowers it. All this is at 0 K, for perfectly ordered crystals, without zero-point energy, spin–orbit coupling, a Hubbard U or long-range dispersion forces. VASP gives the energies, forces and stresses, and our own optimiser moves the atoms and the cell, with the stress corrected for the finite cutoff."}, "structure": {"cell": {"a": 5.992, "c": 11.853}, "sites": [["B", "18h", 0.1045, 0.8955, 0.3826], ["B", "18h", 0.1554, 0.8446, 0.5284], ["P", "6c", 0, 0, 0.095]], "relaxed_in": "PBE", "starting_structure": "a calculated one from the Materials Project", "before_relaxation": {"space_group": "R-3m", "cell": {"a": 5.979, "c": 11.828}, "sites": [["B", "18h", 0.1046, 0.8954, 0.3826], ["B", "18h", 0.1556, 0.8444, 0.5285], ["P", "6c", 0, 0, 0.0947]]}}, "values": {"volume_Å3_per_atom": 8.78, "density_g_per_cm3": 2.59, "formation_energy_eV_per_atom": -0.297, "band_gap_eV": 2.49, "least_direct_gap_eV": 2.51, "magnetic_order": "none"}, "notes_on_the_results": {"notes": ["Relaxed B₆P: space group R-3m, 14 atoms in the primitive cell, 8.78 Å³ per atom, 2.59 g/cm³", "Neighbours: B1 has 6 B at 1.74 to 1.88 Å. B2 has 5 B (2 at 1.75, 2 at 1.77 and 1 at 1.81 Å) and 1 P at 1.92 Å. P has 3 B at 1.92 Å and 1 P at 2.25 Å.", "Formation energy: −0.297 eV per atom, from α-rhombohedral B (space group R-3m) and black P (space group Cmce; measured enthalpies usually start from red P or else from white P, which lies higher).", "Magnetism: no moments survive from a start with parallel spins.", "Band gap (PBE): 2.49 eV, indirect, from a point near k = (0.26, 0.03, 0.25) to the zone-boundary point k = (0.5, 0, 0.5). The least direct gap is 2.51 eV, at the zone-boundary point k = (0.5, 0, 0.5). Here k is in the reciprocal axes of the conventional cell."]}, "run_times": {"this_calculation": ["VASP, PBE single point, 2 runs (14 atoms): 19 s (175 k-points) and 23 s (50 k-points, spin-polarised, light settings) on 16 vCPUs (AMD EPYC).", "The learned potential PET-OMat, finite-difference Hessian to precondition DFT's relaxation (14 atoms): 13 s on 4 vCPUs (AMD EPYC).", "VASP, PBE relaxation (14 atoms, 50 k-points, 2 steps): 17 s on 16 vCPUs (Intel Xeon).", "VASP, PBE single point with band energies, 2 runs (14 atoms, 80 k-points): 20 s (bands at 36 k-points) and 36 s (bands at 109 k-points) on 16 vCPUs (AMD EPYC).", "Together these used 32 vCPU-minutes."]}}